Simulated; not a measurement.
{"formula": "Hf2Zr3Sb3", "space_group": "P6_3/mcm", "property": "plasma frequency and Fermi velocity", "method": {"name": "r²SCAN", "program": "The DFT code and BoltzTraP2 26.3.1", "known_error": "In our tests on 28 metals, its plasma frequencies missed the measured ones by 13% in the median and were mostly too high, most of all in the magnets Fe and FeSn, at 1.7 and 2.6 times the measured."}, "notes": ["BoltzTraP2 interpolated the bands from 144 irreducible k-points. The sums over the Fermi surface are at 300 K, without spin–orbit coupling. The plasma frequency is Drude's, unscreened. All electrons are taken to have one mean free path λ, which isn't calculated. Correlations that make electrons heavier are left out.", "These are the figures of the magnetic order that is given, and can change much with that order."], "caution": "The crystal's structure or ground state is in some doubt; see the notes after the results.", "structure": {"cell": {"a": 8.465, "c": 5.731}, "sites": [["Hf", "4d", "1/3", "2/3", 0], ["Zr", "6g", 0.2555, 0, 0.25], ["Sb", "6g", 0.6125, 0, 0.25]], "relaxed_in": "r²SCAN", "starting_structure": "a calculated one from the Alexandria database"}, "values": {"plasma_frequency_eV": 2.5, "rms_fermi_velocity_1e5_m_per_s": 2.83, "resistivity_times_mean_free_path_1e-16_ohm_m2": 25.1, "lowest_plasma_frequency_eV": 2.06, "highest_plasma_frequency_eV": 3.21, "resistivity_times_mean_free_path_along_best_axis_1e-16_ohm_m2": 17.0, "resistivity_times_mean_free_path_along_worst_axis_1e-16_ohm_m2": 33.1, "spin_polarisation_of_current_percent": -19}, "ground_state": {"method": "r²SCAN", "program": "dft", "energy_above_hull_meV_per_atom": 41, "magnetic_order": "ferromagnetic", "kind_of_order_is_decided_in_this_method": false}, "notes_on_the_results": {"notes": ["The plasma frequency is 2.06 eV in the ab plane and 3.21 along c, with a root mean square of 2.50.", "The resistivity times λ is 33.1 × 10⁻¹⁶ Ω m² in the ab plane and 17.0 along c, with a harmonic mean of 25.1.", "The mean plasma frequency is 1.60 eV for the majority spin and 1.93 eV for the minority spin, which add in squares. In these sums the two spins have 0.45 and 0.22 states per eV and atom, with root-mean-square velocities of 2.21 and 3.78 × 10⁵ m/s. With one relaxation time, the current's spin polarisation is 19%, in favour of the minority spin.", "The remaining notes are on the crystal's structure and ground state.", "The magnetic order is undecided, since the lowest states are too close to rank with confidence. DFT often gives a metal weak moments that the real one lacks, so this one's may not be real."]}, "run_times": {"this_property": ["r²SCAN single point with band energies, 5 runs (16 atoms, 324 k-points, spin-polarised): from 23 s (bands at 35 k-points) to 1.8 min (bands at 320 k-points) on 16 vCPUs, summing to 5.0 min.", "BoltzTraP2, band interpolation and Boltzmann transport, 3 runs (16 atoms, 20 bands): from 4 s (35 irreducible k-points) to 6 s (144 irreducible k-points) on 4 vCPUs (Intel Xeon), summing to 14 s.", "Together these used 81 vCPU-minutes."]}}